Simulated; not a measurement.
{"step": "hfac* + N2H4* → Hhfac* + NH2NH*", "abbreviations": {"Hhfac": "hexafluoroacetylacetone (enol), C5H2O2F6", "hfac": "hexafluoroacetylacetonate, C5HO2F6"}, "face": "Ru(0001)", "about": "Part of a network of reactions for the thermal atomic layer deposition of Ru on itself. The slab was cut from the crystal at rev-vdW-DF2's lattice (a = 2.711, c = 4.276 Å), and is 6.4 Å thick, with its lowest 50% of atoms held. In rev-vdW-DF2's tests of this slab with Cl, CO and an adatom, a finer k-mesh than the energies' moved an energy of adsorption by up to 0.01 eV (0.5%), a wider cell (where the site was the same) by 0.01 eV (0.6%), and more held layers by 0.07 eV (3.3%), where the percentages are of those energies' mean size.", "method": "Plane-wave PAW DFT in our DFT code. rev-vdW-DF2 made the structures and vibrations, from starts that learned potentials proposed, and r²SCAN+rVV10, optB88-vdW and RPBE are single points on those structures. optB88-vdW is close kin to rev-vdW-DF2, so their agreement shows little, and RPBE has no dispersion, so it binds large fragments too weakly. A star marks what is adsorbed. Each fragment is alone in its cell on a clean face, where a film that grows is crowded and rough. Energies are electronic, with no zero-point energy unless they say so. The slab is Ru100, with its lowest 50 atoms held, in a cell of 1.59 nm² by 25 Å, with a dipole correction. Its k-mesh is 2×2 shifted for structures and 3×3 shifted for energies, which are extrapolated from a Gaussian smearing of 0.2 eV. Each energy had a search for lower electronic states. rev-vdW-DF2's also tested for a magnet, and the other methods have spin only where it found one. Wavenumbers are with the slab held still, so by the reduced mass the stretch of a bond to one of its atoms is too low, by up to about half where that atom is much the lighter. Reactants and products are each at their lowest found, and apart, from runs that aren't among those timed here. Atoms count as bonded within 1.22 times the sum of their covalent radii plus 0.1 Å, and hollows of different stacking aren't told apart.", "search": "The learned potential PET-MAD began 18 scans and 40 guesses with the bonds half made, and refined the lowest, which it also tried at 24 other places. Another learned potential climbed from 32 copies of the lowest tops. DFT tried 4 of the lowest paths, and a lower one may exist. Moves between sites and conformers are taken to be faster than the step. One calculator jumped between all these structures, which is the likely cause of any warning on its trajectory's energy.", "known_errors": ["Against 15 barriers of small molecules on Ru, Rh, Ir and NiAl, derived from measurements (three are those of functionals that match molecular beams, one of them RPBE), the mean absolute error was 0.41 eV (46% of the mean size) in rev-vdW-DF2, 0.50 (55%) in r²SCAN+rVV10, 0.35 (39%) in optB88-vdW and 0.16 (18%) in RPBE. On average rev-vdW-DF2 put the 7 from the gas 0.56 eV (77%) too low, the 5 splittings on the surface 0.29 eV (31%) too low and the 3 recombinations 0.28 eV (22%) too high. In rev-vdW-DF2, 29 differences between them of over 0.2 eV (0.87 on average) were 58% off, and 86% had the right sign. So rev-vdW-DF2 missed our pass mark (0.2 eV and 25%, with differences under 50% off and 85% right in sign). RPBE met it. Trends between faces are barely tested. No measured case had a halogen, a precursor or a large ligand, or was on Mo or a silicide.", "A random 162 steps were searched again on PET-MAD alone, about three times as hard and from another seed. In rev-vdW-DF2 its top was over 0.1 eV lower (about 14% of a typical barrier) in 24, and that much higher in 11. Only 10 of the lower ones were converged saddles that lead to the products, and those were at most 0.5 eV lower.", "As a test of the program alone, VASP made r²SCAN+rVV10 single points on the same structures for 1099 steps of smaller fragments without spin. Its barriers differed from our DFT code's by a mean 0.004 eV (0.6% of their mean size), and by at most 0.03."], "outcome": "The top is a saddle that was converged on DFT's forces, with a negative curvature along its mode. DFT relaxations from its two sides gave the structures before and after it. Those could stop at 0.05 eV/Å, so either may be a shelf and no true minimum.", "top_above_the_reactants_eV": {"rev-vdW-DF2": 0.32, "r²SCAN+rVV10": 0.37, "optB88-vdW": 0.27, "RPBE": 0.33, "range": "0.10 eV, 31% of their mean size (0.10 eV without RPBE)"}, "reaction_energy_eV": {"rev-vdW-DF2": -0.27, "r²SCAN+rVV10": -0.26, "optB88-vdW": -0.25, "RPBE": -0.24, "range": "0.03 eV, 12% of their mean size (0.02 eV without RPBE)", "signs": "agree"}, "rates": {"about": "By transition-state theory, at kT/h over the highest in free energy of the top and the two sides, with no tunnelling, diffusion or count of equivalent paths. Where two fragments meet, a constant is per site, and is to be multiplied by both coverages. The adsorbate's atoms vibrate harmonically on a rigid slab, with imaginary modes and those under 50 cm⁻¹ raised to that, which understates the entropy of what is loosely bound.", "°C": [200, 300, 400], "forward": {"rev-vdW-DF2_zero_point_change_to_the_top_eV": -0.08, "rev-vdW-DF2_prefactor_over_the_top_at_300_°C_per_s": "2.0e+12", "log10_rate_constant_per_s": {"rev-vdW-DF2": [9.7, 10.2, 10.5], "r²SCAN+rVV10": [9.2, 9.7, 10.1], "optB88-vdW": [10.2, 10.6, 10.8], "RPBE": [9.6, 10.0, 10.4], "range": [1.0, 0.9, 0.7], "range_without_RPBE": [1.0, 0.9, 0.7]}}, "backward": {"rev-vdW-DF2_zero_point_change_to_the_top_eV": -0.07, "rev-vdW-DF2_prefactor_over_the_top_at_300_°C_per_s": "1.0e+13", "log10_rate_constant_per_s": {"rev-vdW-DF2": [7.4, 8.5, 9.2], "r²SCAN+rVV10": [7.0, 8.1, 8.8], "optB88-vdW": [8.0, 9.0, 9.6], "RPBE": [7.5, 8.5, 9.2], "range": [1.0, 0.9, 0.8], "range_without_RPBE": [1.0, 0.9, 0.8]}}}, "in_rev-vdW-DF2": {"apart": {"hfac*": "O to 2 Ru (×2); C to 1 Ru (×2); C to 2 Ru", "N2H4*": "N to 1 Ru (×2)", "NH2NH*": "N to 2 Ru; N to 1 Ru", "Hhfac*": "O to 1 Ru (×2); C to 1 Ru (×3)"}, "along_the_path": {"before": {"eV_against_the_top_on_the_structures_mesh": -0.7, "parting_N15–H16_Å": 1.04, "forming_O1–H16_Å": 1.84, "bonded": "O to 1 Ru; C to 1 Ru (×3); O to 2 Ru; N to 1 Ru (×2)"}, "top": {"eV_against_the_top_on_the_structures_mesh": 0.0, "parting_N15–H16_Å": 1.7, "forming_O1–H16_Å": 1.05, "bonded": "O to 1 Ru (×2); C to 1 Ru (×3); N to 1 Ru (×2)"}, "after": {"eV_against_the_top_on_the_structures_mesh": -0.68, "parting_N15–H16_Å": 3.73, "forming_O1–H16_Å": 1.04, "bonded": "O to 1 Ru (×2); C to 1 Ru (×3); N to 2 Ru; N to 1 Ru"}}, "at_the_top": {"bonds_to_the_slab_Å": {"O1–Ru(s)": [2.2], "C2–Ru(s)": [2.16], "C3–Ru(s)": [2.24], "C5–Ru(s)": [2.21], "O6–Ru(s)": [2.02], "N15–Ru(s)": [2.09], "N18–Ru(s)": [2.19]}, "own_bonds_Å": {"O1–C2": 1.42, "C2–C3": 1.44, "C3–C5": 1.47, "C5–O6": 1.38, "C5–C7": 1.53, "C7–F8": 1.36, "C7–F9": 1.36, "C7–F10": 1.36, "C2–C11": 1.52, "C11–F12": 1.35, "C11–F13": 1.35, "C11–F14": 1.38, "N15–N18": 1.47}, "bader_charge_e": -1.27, "bader_charges_e": {"O1": -1.08, "C2": 0.38, "C3": -0.1, "C5": 0.46, "O6": -0.99, "C7": 1.72, "F8": -0.62, "F9": -0.65, "F10": -0.64, "C11": 1.72, "F12": -0.64, "F13": -0.61, "F14": -0.64, "N15": -0.7, "N18": -0.69}, "work_function_eV": {"clean": 5.29, "with_it": 4.99}, "d_band_centre_of_the_bonded_atoms_when_clean_eV": -1.46, "largest_move_of_a_slab_atom_Å": 0.15, "wavenumbers_cm-1": "262i 48 55 61 63 72 80 100 148 170 187 201 212 225 252 298 335 364 372 385 397 417 466 474 497 510 543 552 568 600 632 640 678 697 735 780 844 869 880 951 970 990 1029 1046 1072 1081 1097 1149 1165 1175 1213 1231 1329 1389 1551 2491 3055 3287 3344 3373", "structure_Å": "O1 0.00 0.00 2.10; C2 0.46 -1.34 2.15; C3 1.82 -1.83 2.16; H4 1.94 -2.80 2.64; C5 3.05 -1.03 2.05; O6 2.84 0.33 1.90; C7 4.05 -1.30 3.17; F8 3.56 -0.85 4.37; F9 5.23 -0.65 2.98; F10 4.32 -2.62 3.32; C11 -0.51 -2.09 3.04; F12 -0.28 -3.42 3.08; F13 -0.47 -1.63 4.31; F14 -1.82 -1.92 2.62; N15 0.42 2.50 2.05; H16 0.60 0.83 2.31; H17 0.88 3.18 2.68; N18 -1.03 2.71 2.13; H19 -1.46 1.94 2.66; H20 -1.26 3.60 2.59; Ru(s) -0.42 0.37 -0.03; Ru(s) 0.89 -1.97 0.13; Ru(s) 3.64 -1.86 0.08; Ru(s) 2.36 0.47 -0.05; Ru(s) 0.91 2.79 0.04; Ru(s) -1.75 2.78 0.06"}}, "notes": ["Whatever has over nine atoms other than H is in a wider cell than the rest. Each energy is taken against its own cell's clean slab."], "notes_on_the_results": {"doubts": ["The minimum just before the top, with the reactants side by side, lies 0.38 eV below them apart, so the barrier from there is that much higher."]}, "run_times": ["a search for a fragment's poses with the learned potential PET-MAD (114 atoms): 372 s on 16 vCPUs (AMD EPYC).", "a search for a step's saddles with the learned potential PET-MAD (120 atoms): 2,001 s on 16 vCPUs (AMD EPYC).", "rev-vdW-DF2 search for a saddle and its ends in our DFT code, with the learned potential PET-MAD choosing the steps, 2 runs (120 atoms): 2,268 to 2,707 s each on 16 vCPUs (AMD EPYC, Intel Xeon).", "rev-vdW-DF2 relaxation of a slab in our DFT code (100 atoms): 82 s on 16 vCPUs (AMD EPYC).", "rev-vdW-DF2 single point on a slab in our DFT code, with a search for lower electronic states, 2 runs (100 atoms): 47 to 779 s each on 16 vCPUs (AMD EPYC).", "r²SCAN+rVV10 single point on a slab in our DFT code, with a search for lower electronic states, 2 runs (100 to 120 atoms): 266 to 337 s each on 16 vCPUs (AMD EPYC).", "optB88-vdW single point on a slab in our DFT code, with a search for lower electronic states, 2 runs (100 to 120 atoms): 78 to 144 s each on 16 vCPUs (AMD EPYC).", "RPBE single point on a slab in our DFT code, with a search for lower electronic states, 2 runs (100 to 120 atoms): 54 to 95 s each on 16 vCPUs (AMD EPYC).", "searches for saddles and their ends with a learned potential, and not DFT (120 atoms): 35 s on one shared H100.", "a run of our DFT code that needed more memory (120 atoms): 1,528 s on 16 vCPUs (Intel Xeon).", "rev-vdW-DF2 single point on a slab in our DFT code, with a search for lower electronic states (120 atoms): 1,342 s on 32 vCPUs (Intel Xeon).", "rev-vdW-DF2 force constants of an adsorbate by finite differences in our DFT code, 4 runs (120 atoms): 1,097 to 2,997 s each on 16 vCPUs (AMD EPYC, Intel Xeon)."]}